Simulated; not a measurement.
{"formula": "Zn4Se3S", "space_group": "R3m", "property": "point defect", "of": {"defect": "Se on S's site"}, "method": {"name": "HSE06 supercell at one k-point, with the atoms held where r²SCAN left them after a search in PBEsol, and corrected for its size", "program": "VASP 6.6.1, with our DFT code for the band gap and the permittivities, and pydefect 0.10.1 for the correction", "known_error": "This sort of defect wasn't checked systematically, but donors' levels deeper than 0.1 eV were 0.3 eV from measured ones on average, and anion vacancies' 0.5 eV."}, "notes": ["Charges from +2 to −2 were calculated, in a supercell of 56 atoms whose images lie 10.5 Å apart. There, at one mean-value k-point, away from Γ, VASP relaxed 17 defect structures with PBEsol, and then, with r²SCAN, the best at each charge that the defect held. A relaxation stops, often at its first step in the second functional, once it is predicted to gain under 4 meV more in the first or 8 meV in the second, and that gain is counted. One that runs out of steps may have up to 50 meV left. The size correction (after Kumagai and Oba) uses a static permittivity of 9.2 to 9.3 by axis.", "VASP then ran HSE06 on one of the defect's structures and on the perfect cell, with the atoms held. Those are the states that were stable in r²SCAN or might become so, and the hybrid hasn't tested any other charge. The valence-band top is the perfect cell's highest level, moved by r²SCAN's step from its k-point to the true top, and the gap of 2.5 eV is HSE06's by our DFT code.", "An electron that might trap itself beside it wasn't sought. Only the nearest neighbours are listed, so longer bonds may be left out.", "The remaining notes are on the crystal's structure and ground state.", "The gap in r²SCAN is typically 20 to 30% too narrow, by our tests."], "caution": "Some of these results are doubtful; see the notes after them.", "structure": {"cell": {"a": 3.957, "c": 38.791}, "sites": [["Zn", "3a", 0, 0, 0], ["Zn", "3a", 0, 0, 0.2482], ["Zn", "3a", 0, 0, 0.4966], ["Zn", "3a", 0, 0, 0.7448], ["Se", "3a", 0, 0, 0.3114], ["Se", "3a", 0, 0, 0.5598], ["Se", "3a", 0, 0, 0.8081], ["S", "3a", 0, 0, 0.0602]], "relaxed_in": "r²SCAN", "starting_structure": "a calculated one from the Alexandria database"}, "values": {"host_band_gap_eV": 2.47, "stable_charges": [0], "transition_levels": []}, "ground_state": {"method": "r²SCAN", "program": "our DFT code", "energy_above_hull_meV_per_atom": 9, "magnetic_order": "none"}, "notes_on_the_results": {"notes": ["The defect is neutral at every Fermi level, with no level found in the gap. No positive state was found to be stable in the gap. No negative state was found to be stable in the gap.", "Counting from the valence-band top, the study from r²SCAN's energies, in the same gap, has no level in the gap.", "At a charge of 0, it has 4 Zn at 2.43 to 2.48 Å, where S had 4 Zn at 2.33 to 2.39 Å.", "HSE06 often makes so wide a gap too narrow, by a few tenths of an eV or, in the widest, by over 2 eV, so levels may lie further from one edge or both than is given, and one just inside the true gap may be missed."]}, "run_times": {"this_property": ["Our DFT code, r²SCAN single point (8 atoms, 64 k-points): 6 s on 4 vCPUs (Intel Xeon Platinum 8488C).", "Our DFT code, HSE06 single point (8 atoms, 64 k-points): 29 s on 16 vCPUs (AMD EPYC).", "Our DFT code, r²SCAN single point with band energies (8 atoms, 121 k-points, bands at 4 k-points): 11 s on 4 vCPUs (Intel Xeon Platinum 8488C).", "Our DFT code, r²SCAN DFPT Γ-point phonons, permittivity and Born charges with their ground state (8 atoms, 100 k-points, further k-points of its own for the field's response): 3.2 min on 4 vCPUs (AMD EPYC 7R32).", "pydefect, finite-size charge corrections, 14 runs: 2 to 3 s each on 4 vCPUs (AMD EPYC), summing to 29 s.", "Its runs, timed or not, include those on the perfect crystal, and the semilocal search for the defect's structures."]}}